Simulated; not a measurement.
{"material": "amorphous SiO₂/largely crystalline HfO₂ with an oxide layer of 75% La and 25% Ac", "family": "dipole layers between amorphous silica and largely crystalline hafnia", "design": {"dopant": "Ac", "codopant": "La", "share": 75}, "added_cations_1e14_per_cm2": {"Ac": 1.81, "La": 5.44}, "method": "Learned potentials made this structure. NEP89 quenched the two films, and PET-MAD relaxed them, and then, with every mass set to 25 u, melted the middle of the stack at 5000 K, held it at 3200 K for 4.5 ps, cooled it to 1400 K in 9 ps and then to 100 K, and relaxed it. r²SCAN at 500 eV (PAW, Γ point, dipole correction) then relaxed it for up to 12 steps, towards 0.12 eV/Å. Atoms tagged 0 stayed where the potentials put them, and those tagged 2 moved as one body. The undoped stacks' and crystalline oxides' values were calculated beforehand in the DFT code, with the same PAW files. A threshold shift is the vacuum step of a blank, which is the same stack with a layer of HfO₂, less this stack's.", "check_against_measurements": "This method missed its check: for six elements, differences between mean shifts were 0.32 V off, where 0.25 was allowed and predicting no change gives 0.44. That supports a large change's direction, and not its size. The other quantities are unchecked. No measured shift was compared for Ac.", "limits": "There is no silicon channel, gate metal or fixed charge, and the layer was put at the interface by hand. The potentials have no explicit long-range electrostatics. PET-MAD's energies favour large dipoles more than r²SCAN's do, so it probably exaggerates differences between layers. The slab's free faces can set its gap. The melt's height is fixed by an assumed volume for each oxide, which the added thickness mostly repeats.", "note": "This is one small glass. Its step scatters from glass to glass by 0.6 to 1.2 V, depending on the layer, so only the mean of many is a prediction. A state's shares are as the DFT code divides it among the atoms, and another division would give other shares.", "zero_of_the_shifts": "The blank only adds HfO₂ to HfO₂, which should shift nothing, yet its vacuum step lies 0.26 ± 0.05 V from that of the stack with no layer, for an unknown cause. So the zero of these shifts is unsure by about that much, and those from the blank were mostly more negative than the measured ones.", "threshold_shift_of_all_cells_V": {"mean": -0.598, "standard_error": 0.068, "cells": 128, "mean_from_the_stack_with_no_layer": -0.333}, "r2SCAN": {"vacuum_step_hafnia_less_silica_eV": -1.289, "slab_gap_eV": 4.109, "highest_filled_state_shares": {"O": 0.95, "Si": 0.01, "Hf": 0.02, "La": 0.02, "Ac": 0.0}, "lowest_empty_state_shares": {"O": 0.4, "Si": 0.0, "Hf": 0.59, "La": 0.01, "Ac": 0.0}, "threshold_shift_V": 0.291, "largest_force_left_eV_per_angstrom": 0.198, "dopants": {"Ac": {"effective_coordination_number": 5.38, "oxygen_bond_angstrom": 2.561, "share_of_its_oxygens_on_Si": 0.69, "share_of_its_oxygens_on_Hf": 0.31}, "La": {"effective_coordination_number": 5.29, "oxygen_bond_angstrom": 2.43, "share_of_its_oxygens_on_Si": 0.39, "share_of_its_oxygens_on_Hf": 0.68}}, "Si_O_Si_bridges": 42, "oxygens_on_one_Si": 12, "O_O_bonds": 0}, "structure_from_the_learned_potentials": {"cell_angstrom": [10.5, 10.5, 30.0], "elements": "O O Si Si Si Si O Si O O O Si O O O O O O O O Si Si Si Si O O O O O O O Si O O O O O O Si O Si O O O Si Si Si Si O O Si Si Si O O O Si O O O O O O Si Si Si O O O O O O Hf O O O Hf O Hf O O Hf Hf O Hf O O O O Hf O Hf Hf O O O O O O O O O O O O O O O O Hf O O Hf Hf O Hf O O O O Hf Hf Hf O Hf Hf Hf Hf O O O O O O Hf O O O O Hf Hf O O Hf O O O O O La La Ac O O O La O O Ac La O La La O", "tags": "01000011111001110101001001000010001001101101101111101111101100010011000011211122222122212221112211222121211111121222211212121221121122211211212111111111111111111111", "positions_angstrom": [[1.488, 1.186, 7.151], [1.341, 2.534, 11.445], [5.208, 3.607, 6.496], [2.001, 6.512, 8.716], [0.108, 1.765, 7.846], [2.524, 10.424, 6.926], [10.306, 6.771, 11.702], [8.334, 1.418, 17.099], [8.074, 7.423, 10.393], [3.43, 1.443, 10.018], [1.843, 2.479, 20.207], [10.142, 4.735, 8.146], [2.964, 9.984, 8.444], [1.889, 7.266, 10.141], [4.925, 9.871, 10.56], [8.865, 10.348, 16.998], [0.076, 7.246, 5.352], [9.088, 7.67, 16.688], [6.92, 10.474, 6.364], [4.007, 10.037, 15.376], [5.449, 0.636, 6.698], [6.545, 5.991, 6.637], [6.248, 4.935, 14.318], [3.738, 6.014, 6.36], [5.057, 3.62, 8.112], [6.767, 3.797, 10.031], [7.717, 6.801, 5.881], [5.443, 2.107, 6.019], [2.614, 6.814, 5.528], [1.752, 9.341, 5.994], [3.706, 3.297, 11.942], [5.653, 4.68, 9.175], [9.348, 0.839, 7.337], [1.266, 7.563, 7.72], [7.588, 9.86, 11.079], [9.539, 5.99, 7.325], [3.376, 6.123, 7.945], [9.97, 0.786, 12.193], [8.675, 6.72, 11.729], [9.103, 8.836, 6.467], [8.467, 8.972, 10.032], [0.064, 1.586, 9.462], [10.342, 3.314, 7.366], [1.991, 7.957, 20.374], [8.251, 4.079, 10.559], [9.23, 7.217, 6.281], [2.895, 1.923, 11.476], [6.77, 7.932, 13.818], [4.672, 5.207, 10.325], [9.124, 4.551, 9.336], [10.391, 1.806, 11.071], [4.172, 0.146, 9.323], [4.424, 4.787, 11.888], [8.255, 5.173, 11.744], [8.114, 7.437, 13.053], [1.5, 8.713, 12.241], [0.726, 8.014, 11.06], [7.96, 9.428, 8.561], [9.061, 2.849, 11.244], [6.151, 0.808, 12.681], [6.523, 4.466, 6.07], [3.907, 4.44, 5.932], [3.986, 0.092, 6.178], [6.09, 10.006, 11.736], [1.427, 7.761, 6.104], [8.323, 10.082, 7.135], [10.109, 8.948, 10.244], [3.411, 5.844, 12.507], [5.176, 6.732, 6.17], [1.083, 5.178, 8.756], [6.45, 5.825, 8.288], [5.37, 0.556, 8.317], [7.747, 4.645, 19.983], [6.1, 5.253, 20.951], [7.49, 4.281, 22.826], [5.997, 6.602, 14.435], [0.514, 9.608, 20.511], [9.357, 5.403, 21.082], [7.49, 8.062, 24.205], [0.495, 6.815, 22.623], [3.99, 4.287, 22.835], [5.74, 5.398, 23.109], [3.988, 8.065, 24.21], [9.695, 8.074, 20.518], [5.74, 0.154, 23.117], [0.49, 4.286, 22.835], [9.24, 1.516, 24.598], [7.303, 4.271, 18.096], [2.239, 1.521, 24.605], [3.99, 2.817, 24.229], [5.74, 1.518, 24.595], [0.427, 6.514, 20.054], [7.57, 0.952, 20.354], [7.486, 9.523, 19.582], [2.24, 9.213, 24.642], [2.24, 3.966, 24.648], [7.73, 6.644, 19.183], [2.342, 6.285, 14.833], [9.236, 3.961, 24.647], [0.493, 9.54, 22.825], [3.982, 1.568, 22.642], [3.834, 0.391, 18.922], [2.238, 6.771, 24.588], [5.34, 7.956, 20.39], [7.488, 1.563, 22.64], [1.805, 5.192, 20.9], [10.372, 2.979, 14.49], [8.726, 2.845, 20.462], [1.087, 4.539, 16.47], [1.162, 2.445, 15.984], [7.358, 1.499, 18.44], [3.978, 6.816, 22.624], [0.081, 9.032, 16.972], [0.492, 8.063, 24.21], [5.742, 9.209, 24.637], [2.24, 0.159, 23.123], [7.49, 9.536, 22.819], [0.865, 9.843, 18.608], [7.254, 1.713, 15.902], [3.988, 9.54, 22.825], [2.915, 10.262, 16.992], [0.49, 2.816, 24.229], [3.687, 1.709, 20.444], [9.241, 6.766, 24.577], [0.252, 3.503, 20.652], [9.24, 5.397, 23.109], [2.24, 5.403, 23.114], [3.715, 9.048, 19.932], [3.21, 1.832, 16.718], [5.743, 3.963, 24.648], [10.338, 4.623, 19.061], [2.379, 10.463, 21.029], [5.738, 6.769, 24.575], [0.492, 1.568, 22.642], [7.49, 2.814, 24.226], [1.051, 0.385, 16.189], [9.38, 0.235, 21.015], [9.239, 9.206, 24.635], [2.444, 2.919, 14.489], [7.383, 7.86, 20.627], [9.241, 0.153, 23.118], [5.657, 0.587, 20.985], [7.488, 6.81, 22.621], [2.18, 6.258, 16.81], [7.776, 4.547, 14.671], [3.633, 8.507, 18.07], [1.798, 8.437, 16.135], [5.8, 4.582, 12.752], [7.033, 8.971, 14.98], [5.298, 3.156, 17.388], [1.515, 4.594, 13.454], [3.164, 8.257, 13.733], [3.149, 0.814, 12.594], [9.61, 2.44, 17.053], [5.25, 4.035, 15.228], [7.192, 8.647, 17.204], [0.736, 6.97, 18.088], [3.701, 5.398, 17.757], [8.416, 1.95, 13.678], [4.384, 1.652, 14.319], [4.623, 3.248, 19.657], [4.028, 5.606, 20.002], [9.227, 4.931, 16.81], [5.767, 8.645, 12.683]]}, "structure_after_r2SCAN": {"cell_angstrom": [10.5, 10.5, 30.0], "elements": "O O Si Si Si Si O Si O O O Si O O O O O O O O Si Si Si Si O O O O O O O Si O O O O O O Si O Si O O O Si Si Si Si O O Si Si Si O O O Si O O O O O O Si Si Si O O O O O O Hf O O O Hf O Hf O O Hf Hf O Hf O O O O Hf O Hf Hf O O O O O O O O O O O O O O O O Hf O O Hf Hf O Hf O O O O Hf Hf Hf O Hf Hf Hf Hf O O O O O O Hf O O O O Hf Hf O O Hf O O O O O La La Ac O O O La O O Ac La O La La O", "tags": "01000011111001110101001001000010001001101101101111101111101100010011000011211122222122212221112211222121211111121222211212121221121122211211212111111111111111111111", "positions_angstrom": [[1.488, 1.186, 7.151], [1.3, 2.523, 11.382], [5.208, 3.607, 6.496], [2.001, 6.512, 8.716], [0.108, 1.765, 7.846], [2.524, 10.424, 6.926], [10.281, 6.777, 11.673], [7.709, 1.44, 16.88], [8.036, 7.407, 10.381], [3.431, 1.467, 9.962], [1.299, 2.582, 20.019], [10.142, 4.735, 8.146], [2.964, 9.984, 8.444], [1.864, 7.264, 10.134], [4.904, 9.853, 10.534], [8.397, 10.442, 16.81], [0.076, 7.246, 5.352], [8.954, 7.748, 16.616], [6.92, 10.474, 6.364], [3.839, 9.984, 15.345], [5.449, 0.636, 6.698], [6.545, 5.991, 6.637], [6.071, 4.952, 14.209], [3.738, 6.014, 6.36], [5.057, 3.62, 8.112], [6.752, 3.795, 10.034], [7.717, 6.801, 5.881], [5.443, 2.107, 6.019], [2.614, 6.814, 5.528], [1.752, 9.341, 5.994], [3.622, 3.372, 11.792], [5.653, 4.68, 9.175], [9.348, 0.839, 7.337], [1.266, 7.563, 7.72], [7.564, 9.846, 11.066], [9.539, 5.99, 7.325], [3.376, 6.123, 7.945], [9.943, 0.768, 12.198], [8.646, 6.716, 11.717], [9.103, 8.836, 6.467], [8.435, 8.957, 10.026], [0.031, 1.558, 9.452], [10.342, 3.314, 7.366], [1.532, 8.121, 20.297], [8.242, 4.062, 10.554], [9.23, 7.217, 6.281], [2.872, 1.952, 11.411], [6.696, 7.925, 13.749], [4.641, 5.274, 10.259], [9.126, 4.54, 9.338], [10.352, 1.772, 11.062], [4.172, 0.146, 9.323], [4.344, 4.842, 11.806], [8.269, 5.16, 11.733], [8.077, 7.412, 13.052], [1.428, 8.776, 12.182], [0.687, 8.032, 11.02], [7.96, 9.428, 8.561], [9.036, 2.826, 11.233], [6.109, 0.802, 12.634], [6.523, 4.466, 6.07], [3.907, 4.44, 5.932], [3.986, 0.092, 6.178], [6.062, 9.995, 11.704], [1.427, 7.761, 6.104], [8.323, 10.082, 7.135], [10.074, 8.932, 10.187], [3.35, 5.901, 12.454], [5.176, 6.732, 6.17], [1.083, 5.178, 8.756], [6.45, 5.825, 8.288], [5.37, 0.556, 8.317], [7.33, 4.793, 19.737], [5.645, 5.335, 20.753], [6.989, 4.38, 22.66], [5.892, 6.616, 14.367], [0.031, 9.716, 20.332], [8.886, 5.516, 20.932], [6.99, 8.161, 24.039], [-0.006, 6.914, 22.458], [3.489, 4.385, 22.67], [5.24, 5.496, 22.943], [3.487, 8.164, 24.045], [9.234, 8.174, 20.352], [5.24, 0.252, 22.952], [-0.011, 4.384, 22.669], [8.739, 1.615, 24.432], [6.936, 4.424, 17.858], [1.738, 1.62, 24.439], [3.489, 2.916, 24.063], [5.239, 1.617, 24.429], [0.008, 6.612, 19.95], [7.065, 1.052, 20.182], [7.002, 9.636, 19.419], [1.739, 9.312, 24.476], [1.739, 4.064, 24.482], [7.217, 6.822, 19.026], [1.851, 6.269, 14.675], [8.736, 4.06, 24.481], [-0.008, 9.638, 22.659], [3.482, 1.666, 22.476], [3.314, 0.517, 18.807], [1.738, 6.869, 24.423], [4.902, 8.096, 20.386], [6.988, 1.662, 22.474], [1.346, 5.277, 20.767], [10.281, 3.299, 14.37], [8.197, 2.946, 20.309], [0.991, 4.397, 16.594], [1.183, 2.571, 15.716], [6.846, 1.61, 18.271], [3.477, 6.914, 22.459], [-0.28, 9.3, 16.657], [-0.009, 8.162, 24.044], [5.241, 9.308, 24.471], [1.739, 0.258, 22.957], [6.989, 9.635, 22.653], [0.333, 9.878, 18.419], [6.585, 1.657, 15.715], [3.487, 9.639, 22.659], [2.652, 10.258, 16.864], [-0.011, 2.915, 24.064], [3.154, 1.862, 20.277], [8.74, 6.865, 24.411], [-0.284, 3.584, 20.505], [8.739, 5.496, 22.943], [1.739, 5.502, 22.948], [3.3, 9.212, 19.906], [3.041, 1.841, 16.509], [5.242, 4.061, 24.482], [9.729, 4.677, 18.92], [1.864, 10.619, 20.886], [5.237, 6.868, 24.41], [-0.009, 1.667, 22.477], [6.989, 2.913, 24.06], [0.791, 0.528, 15.984], [8.875, 0.334, 20.849], [8.738, 9.305, 24.469], [2.384, 3.022, 14.261], [6.929, 8.0, 20.518], [8.741, 0.252, 22.952], [5.136, 0.646, 20.82], [6.987, 6.908, 22.455], [1.894, 6.245, 16.672], [7.566, 4.479, 14.562], [3.342, 8.614, 18.067], [1.522, 8.514, 16.087], [5.732, 4.648, 12.622], [6.912, 8.974, 14.899], [4.872, 3.396, 17.256], [1.346, 4.645, 13.1], [3.038, 8.214, 13.706], [3.129, 0.842, 12.515], [8.925, 2.465, 16.587], [4.975, 4.138, 15.059], [6.913, 8.527, 17.126], [0.627, 6.767, 18.086], [3.544, 5.566, 17.533], [8.366, 1.974, 13.727], [4.375, 1.589, 14.281], [4.071, 3.4, 19.508], [3.581, 5.79, 19.831], [9.025, 4.795, 16.555], [5.723, 8.612, 12.596]]}, "run_times": ["melt and quench of 2 cells with the learned potential PET-MAD, 64 runs (164 atoms): 1,995 to 6,386 s each on 4 vCPUs (AMD EPYC, Intel Xeon).", "r²SCAN relaxation, 128 runs (164 atoms): 280 to 3,078 s each on 16 vCPUs (AMD EPYC, Intel Xeon).", "HSE06 single point, 4 runs (164 atoms): 790 to 1,304 s each on 16 vCPUs (AMD EPYC, Intel Xeon)."]}